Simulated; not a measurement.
{"formula": "TlCe(CO3)2", "space_group": "C2/c", "property": "Bader charges", "method": {"name": "r²SCAN+U (U = 1 eV on Ce), with Bader's analysis of the density", "program": "our DFT code", "known_error": "In our tests on over 100 crystals, our DFT code's and VASP's mean charges of an element differed by 0.01 e in the median, and by about 0.3 e at most, in perchlorates, where our DFT code's match a calculation with all the electrons."}, "notes": ["A Bader charge is not an oxidation state: in a salt it's usually smaller, and in an alloy it also counts how the atoms share the space.", "Our own script averages the atoms' charges, and gives any maximum of the density on a bond between two like atoms of a non-metal or metalloid to those atoms.", "The values leave out spin–orbit coupling.", "The remaining notes are on the crystal's structure and ground state.", "In our tests on UO₂, CeO₂ and CeF₃, the gap in r²SCAN+U was about 1 to 3 eV too narrow (against the measured gaps in Chen and Kaltsoyannis, J. Phys. Chem. C 126, 11426, 2022; Lukens et al., Chemical Science, 2023; and Itoh et al., Journal of Luminescence, 2009).", "r²SCAN+U can choose the wrong magnetic order, or give one to a crystal that really has none."], "caution": "The crystal's structure or ground state is in some doubt; see the notes after the results.", "structure": {"cell": {"a": 8.986, "b": 9.786, "c": 7.208, "beta": 111.88}, "sites": [["Tl", "4e", 0, 0.1174, 0.25], ["Ce", "4e", 0, 0.6068, 0.25], ["C", "8f", 0.2314, 0.3835, 0.2609], ["O", "8f", 0.0915, 0.3851, 0.1153], ["O", "8f", 0.1716, 0.2146, 0.7192], ["O", "8f", 0.2356, 0.0158, 0.6161]], "relaxed_in": "r²SCAN+U (U = 1 eV on Ce)", "starting_structure": "a calculated one from the Alexandria database"}, "values": {"mean_charges_e": {"Tl": 0.85, "Ce": 2.3, "C": 2.36, "O": -1.31}, "mean_basin_volumes_Å3": {"Tl": 29.2, "Ce": 17.8, "C": 3.2, "O": 15.6}}, "ground_state": {"method": "r²SCAN+U", "program": "our DFT code", "energy_above_hull_meV_per_atom": 0, "magnetic_order": "ferromagnetic", "kind_of_order_is_decided_in_this_method": false}, "notes_on_the_results": {"notes": ["The remaining notes are on the crystal's structure and ground state.", "The magnetic order is undecided, since the lowest states are too close to rank with confidence."]}, "run_times": {"this_property": ["Our DFT code, r²SCAN+U single point with Bader charges (20 atoms, 144 k-points, spin-polarised): 39 s on 16 vCPUs (Intel Xeon)."]}}